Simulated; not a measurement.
{"formula": "Sr2TeF2", "space_group": "I4/mmm", "property": "point defect", "of": {"defect": "Te on F's site"}, "method": {"name": "HSE06 supercell at one k-point, with the atoms held where r²SCAN left them after a search in PBEsol, and corrected for its size", "program": "VASP 6.6.1, with our DFT code for the band gap and the permittivities, and pydefect 0.10.1 for the correction", "known_error": "This sort of defect wasn't checked systematically, but donors' levels deeper than 0.1 eV were 0.3 eV from measured ones on average, and anion vacancies' 0.5 eV; it binds localised holes less deeply than our study in r²SCAN, by up to 2 eV in the widest gaps."}, "notes": ["Charges from +1 to −1 were calculated, in a supercell of 60 atoms whose images lie 11.8 Å apart. There, at one mean-value k-point, away from Γ, VASP relaxed nine defect structures with PBEsol, and then, with r²SCAN, the best at each charge that the defect held. A relaxation stops, often at its first step in the second functional, once it is predicted to gain under 4 meV more in the first or 8 meV in the second, and that gain is counted. One that runs out of steps may have up to 50 meV left. The size correction (after Kumagai and Oba) uses a static permittivity of 10.7 to 11.8 by axis.", "Only the nearest neighbours are listed, so longer bonds may be left out.", "The remaining notes are on the crystal's structure and ground state.", "The gap in r²SCAN is typically 20 to 30% too narrow, by our tests."], "caution": "Some of these results are doubtful; see the notes after them.", "structure": {"cell": {"a": 4.161, "c": 13.18}, "sites": [["Sr", "4e", 0, 0, 0.3534], ["Te", "2a", 0, 0, 0], ["F", "4d", 0, 0.5, 0.25]], "relaxed_in": "r²SCAN", "starting_structure": "a calculated one, made by putting other elements into a structure from the Materials Project or the Crystallography Open Database and relaxing it with the learned potential PET-OMat"}, "values": {"host_band_gap_eV": 3.12, "stable_charges": [1, 0, -1], "transition_levels": [{"charges": "+1/0", "above_valence_band_eV": 0.57, "below_conduction_band_eV": 2.55}, {"charges": "0/-1", "above_valence_band_eV": 0.7, "below_conduction_band_eV": 2.42}]}, "ground_state": {"method": "r²SCAN", "program": "our DFT code", "energy_above_hull_meV_per_atom": 16, "magnetic_order": "none"}, "notes_on_the_results": {"notes": ["VASP then ran HSE06 on four of the defect's structures and on the perfect cell, with the atoms held. Those are the states that were stable in r²SCAN or might become so, and the hybrid hasn't tested any other charge. The valence-band top is the perfect cell's highest level, moved by r²SCAN's step from its k-point to the true top, and the gap of 3.1 eV is HSE06's by our DFT code. These values leave out spin–orbit coupling, which narrows the ground state's gap by 0.04 eV.", "As the Fermi level rises through the gap, the defect's charge goes from +1 to 0, then −1. (+1/0) lies 0.57 eV above the valence-band top and 2.55 eV below the conduction-band bottom. (0/−1) lies 0.70 eV above the valence-band top and 2.42 eV below the conduction-band bottom.", "Counting from the valence-band top, the study from r²SCAN's energies, in the same gap, has (+1/0) unsettled at 0.14 eV; (0/−1) at 1.07 eV. That study's energy at a charge of 0 isn't plain r²SCAN's, whose self-interaction tends to spread a carrier. The trapped hole's energy is taken from its orbital, as calculated in the same structure without that carrier.", "At a charge of −1, it has 4 Sr at 2.89 Å and 4 F at 3.18 Å, where F had 4 Sr at 2.49 Å and 4 F at 2.94 Å. At a charge of 0, with one unpaired electron and 85% of the atoms' spin on two Te, it has 4 Sr at 2.89 to 3.11 Å, 4 F at 3.06 to 3.34 Å and 1 Te at 3.27 Å, where F had 4 Sr at 2.49 Å and 4 F at 2.94 Å, and lies 0.6 Å off the site. At a charge of +1, it has 1 Te at 2.78 Å, 4 Sr at 2.93 to 3.28 Å and 4 F at 3.03 to 3.39 Å, where F had 4 Sr at 2.49 Å and 4 F at 2.94 Å, and lies 0.8 Å off the site, and 2 Sr atoms have moved 0.7 Å away from the defect's site.", "With self-interaction taken out, the study in r²SCAN traps a hole 1.07 eV from the valence-band top, at a charge of 0. Methods can differ by half an eV or more on such a carrier, even on one structure.", "The charge 0 is stable by only 0.07 eV, which is within this method's error, so it may not be stable at all. HSE06 often makes so wide a gap too narrow, by a few tenths of an eV or, in the widest, by over 2 eV, so levels may lie further from one edge or both than is given, and one just inside the true gap may be missed."]}, "run_times": {"this_property": ["Our DFT code, r²SCAN single point (5 atoms, 72 k-points): 5 s on 4 vCPUs (Intel Xeon).", "Our DFT code, HSE06 single point (5 atoms, 72 k-points): 7 s on 16 vCPUs (AMD EPYC).", "Our DFT code, r²SCAN single point with band energies (5 atoms, 147 k-points, bands at 4 k-points): 6 s on 4 vCPUs (Intel Xeon).", "Our DFT code, r²SCAN DFPT Γ-point phonons, permittivity and Born charges with their ground state (5 atoms, 72 k-points, 243-point k-mesh for the density and further k-points of its own for the field's response): 68 s on 4 vCPUs (Intel Xeon).", "pydefect, finite-size charge corrections, 15 runs: 2 to 3 s each on 4 vCPUs (AMD EPYC), summing to 37 s.", "Its runs, timed or not, include those on the perfect crystal, and the semilocal search for the defect's structures."]}}